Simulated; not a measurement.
{"formula": "NaLiRhO3", "space_group": "C2/m", "property": "band gap", "method": {"name": "HSE06, without phonons or spin–orbit coupling", "program": "dft", "known_error": "In our one test on a magnet of a 4d or 5d metal HSE06's gap was about 2 eV wider than the measured one, and in 44 magnetic insulators of 3d metals it missed by 0.7 eV on average."}, "notes": ["The least direct gap is taken within one spin.", "HSE06's band edges were sought on its k-mesh, at points where the ground state's bands lie at or near their edges, and where its own levels pointed to a narrower gap. So a place that symmetry doesn't fix is usually taken from those bands, and is only rough.", "An atomic sphere holds only a third to three quarters of a 4d or 5d ion's spin.", "Coordinates of k are in the reciprocal axes of the conventional cell.", "The remaining notes are on the crystal's structure and ground state.", "Without a U, r²SCAN can turn an insulating oxide or halide with moments into a metal.", "r²SCAN can give a metal moments that are too large, or that the real one lacks, and can choose the wrong order."], "caution": "Some of these results are doubtful; see the notes after them.", "structure": {"cell": {"a": 5.276, "b": 9.007, "c": 5.345, "beta": 107.84}, "sites": [["Na", "4g", 0, 0.3401, 0], ["Li", "2a", 0, 0, 0], ["Li", "2d", 0, 0.5, 0.5], ["Rh", "4h", 0, 0.1661, 0.5], ["O", "4i", 0.2008, 0, 0.7257], ["O", "8j", 0.2418, 0.3264, 0.7067]], "relaxed_in": "r²SCAN", "starting_structure": "a calculated one, made by putting other elements into a structure from the Materials Project or the Crystallography Open Database and relaxing it with the learned potential PET-OMat"}, "values": {"band_gap_eV": 1.12, "gap_type": "indirect", "valence_top_at": "near k = (0.49, 0.5, −0.01)", "conduction_bottom_at": "zone-boundary point k = (0.5, 0.5, 0)", "least_direct_gap_eV": 1.2, "least_direct_gap_at": "near k = (0.49, 0.5, −0.01)", "sizes_of_the_largest_moments_within_atomic_spheres_μB": {"Rh": 0.59, "O": 0.12}}, "ground_state": {"method": "r²SCAN", "program": "dft", "energy_above_hull_meV_per_atom": 13, "band_gap_eV": 0.0, "magnetic_order": "ferromagnetic"}, "notes_on_the_results": {"notes": ["Both edges belong to the minority spin.", "HSE06's state is the lower of two that were found with the d or f orbitals filled differently, by 5 meV per atom.", "HSE06 can hold up moments and open a false gap in a compound of a 4d or 5d metal that is really a metal, as many ruthenates and molybdates are.", "The structure was relaxed as a metal's, since r²SCAN leaves it no gap.", "The remaining notes are on the crystal's structure and ground state.", "The ground state leaves out spin–orbit coupling, which is strong on Rh, and can change or remove the moments, and with them the order and any gap."]}, "run_times": {"this_property": ["HSE06 single point with band energies, 4 runs (12 atoms, 5×5×5 k-mesh, spin-polarised): from 42 s (bands at 17 k-points) to 92 s (bands at 16 k-points) on 16 vCPUs, summing to 4.3 min.", "PBEsol+U single point, 5 runs (12 atoms, 3×3×3 k-mesh, spin-polarised): 6 to 11 s each on 4 vCPUs (Intel Xeon), summing to 45 s.", "PBEsol+U search for the lowest filling of the orbitals (12 atoms, 3×3×3 k-mesh, spin-polarised, light settings): 65 s on 4 vCPUs (Intel Xeon).", "PBEsol+U single point (12 atoms, 3×3×3 k-mesh, spin-polarised): 7 s on 4 vCPUs (Intel Xeon).", "Together these used 76 vCPU-minutes."]}}